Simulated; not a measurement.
{"material": "amorphous Sn₆₅Hf₂₈Zn₇ oxide", "family": "amorphous oxide semiconductors", "design": {"base": "Sn", "second": "Zn", "second_percent": 7, "third": "Hf", "third_percent": 28, "fourth": null, "fourth_percent": 0}, "nominal_atomic_percent": {"Hf": 9.56, "O": 65.87, "Sn": 22.18, "Zn": 2.39}, "method": "One cell of this glass, which learned potentials quenched from the melt and DFT then relaxed. One cell's values scatter about the glass's. Springs kept the hot anions from pairing. So fast a quench leaves more disorder than a real glass has, and the composition may really crystallise or unmix. VASP then calculated the cells in r²SCAN+rVV10 at one k-point, without spin. A cell counts as relaxed if no force is over 0.15 eV/Å. A learned potential proposes how the ions follow a strain or a field, and directions in which it slides are pinned. That can leave one cell's modulus a fifth too high. The moduli are Voigt's averages, an upper bound. Neighbours are counted within 1.32 times the cation's usual distance to its three nearest anions, and their means are over the cations. The mean bond length averages each kind of bond's median. The formation energy is from the elements' crystals and molecules, whose runs had their own cutoff and k-meshes, with no correction. The electrons' responses are plain r²SCAN's. The spectrum is of independent electrons on a finer mesh, with the empty bands raised by HSE06's shift. Tauc's line is fitted where α is 30,000 to 200,000 per cm, and no gap is given where it ends well below the cells' lowest transitions. The index is at 633 nm, from ε∞ in a finite field, with that spectrum's dispersion.", "check_against_measurements": {"summary": "Against measurements on dense films and bulk glasses of oxides and oxynitrides, this method's mean error, and its root-mean-square error in a change, were: density 1% low and 5% (45 cases); Young's modulus 18% low and 21% (29 cases); index 1% high and 3% (34 cases); dielectric constant κ 3% low and 37% (76 cases); Tauc gap 13% low and 23% (31 cases, and 1 with no value). Over amorphous materials of all sorts, they were 1% high and 2% for 50 bond lengths, and 1% high and 13% for 53 coordination numbers. No formation energy or thermal conductivity was compared.", "properties": {"density": {"bar": "met", "least_change_taken_as_resolved": "12%"}, "Young's modulus": {"bar": "missed, with an error in a change of 21% (23% among films), against a bar of 11% and 64% for predicting no change", "least_change_taken_as_resolved": "26%"}, "refractive index": {"bar": "missed, with an error in a change of 4.1% among films, against a bar of 3.5% and 19% for predicting no change", "least_change_taken_as_resolved": "7%"}, "dielectric constant κ": {"bar": "missed, with an error in a change of 37% (45% among films), against a bar of 15% and 90% for predicting no change", "least_change_taken_as_resolved": "57%"}, "mean bond length": {"bar": "missed, with an error in a change of 2.7% among films, against a bar of 2% and 22% for predicting no change", "least_change_taken_as_resolved": "4%"}, "mean coordination number": {"bar": "missed, with an error in a change of 13% (15% among films), against a bar of 10% and 69% for predicting no change", "least_change_taken_as_resolved": "17%"}}}, "atoms_in_the_cell": {"Hf": 10, "O": 66, "Sn": 22, "Zn": 2}, "density_g_per_cm3": 7.491, "youngs_modulus_gpa": 142.551, "mean_coordination": 5.971, "mean_bond_length_angstrom": 2.086, "formation_energy_ev_per_atom": -2.322, "bulk_modulus_gpa": 124.247, "shear_modulus_gpa": 54.459, "failures": [], "structure_from_the_learned_potential": {"cubic_cell_side_angstrom": 10.755, "positions_angstrom": {"Hf": [[3.652, 0.767, 0.303], [3.558, 9.8, 3.063], [10.344, 4.954, 7.458], [3.895, 2.738, 3.283], [2.973, 3.886, 7.012], [6.935, 8.327, 7.537], [8.83, 3.298, 4.785], [1.027, 1.907, 5.301], [0.314, 1.814, 1.83], [8.973, 0.197, 7.107]], "O": [[2.998, 2.514, 10.263], [3.365, 9.588, 0.912], [3.796, 8.073, 4.554], [8.925, 4.223, 8.7], [8.757, 5.236, 3.67], [6.11, 6.41, 7.728], [3.267, 5.017, 3.26], [7.013, 7.349, 5.55], [4.876, 3.892, 6.179], [1.81, 2.138, 7.178], [4.165, 2.366, 7.975], [10.308, 3.337, 6.146], [0.811, 6.083, 3.439], [4.984, 5.91, 0.389], [8.062, 0.942, 0.141], [7.596, 1.717, 8.152], [7.671, 3.389, 0.448], [8.202, 2.981, 2.836], [2.014, 2.862, 2.306], [5.042, 9.152, 7.202], [5.527, 1.056, 6.319], [10.521, 4.084, 1.573], [5.717, 8.49, 9.852], [5.67, 0.466, 0.979], [1.514, 7.894, 5.707], [10.147, 1.36, 8.399], [10.41, 10.596, 2.15], [10.733, 6.451, 9.132], [2.413, 4.915, 0.353], [10.595, 2.276, 10.658], [8.207, 7.293, 8.766], [2.275, 7.491, 0.237], [0.139, 9.189, 10.053], [2.811, 2.91, 4.985], [7.714, 0.168, 2.961], [7.691, 7.851, 3.065], [5.809, 5.839, 3.895], [7.383, 4.085, 6.103], [3.495, 5.128, 8.699], [8.211, 1.543, 5.514], [1.153, 4.107, 8.627], [5.391, 9.868, 4.063], [4.748, 8.057, 2.212], [10.614, 0.298, 5.665], [4.877, 3.429, 1.48], [1.754, 8.834, 2.951], [8.295, 6.059, 0.345], [3.834, 6.164, 6.141], [10.553, 2.39, 3.776], [1.499, 5.134, 6.277], [6.014, 3.938, 9.142], [1.63, 0.535, 0.934], [7.739, 9.923, 8.545], [9.545, 6.245, 6.216], [2.577, 10.017, 6.834], [2.431, 7.828, 8.383], [10.236, 7.941, 1.425], [2.115, 0.215, 4.335], [5.831, 2.016, 3.623], [7.625, 9.78, 6.016], [9.809, 8.714, 4.136], [3.732, 0.954, 2.427], [10.23, 9.338, 7.402], [4.93, 0.279, 9.441], [2.248, 0.265, 9.17], [8.058, 9.027, 0.481]], "Sn": [[6.736, 10.245, 10.243], [0.781, 9.504, 4.738], [5.929, 5.547, 5.948], [1.872, 6.065, 9.524], [4.326, 4.122, 10.293], [4.303, 7.825, 0.278], [4.097, 0.363, 7.636], [6.964, 1.801, 1.781], [5.832, 7.886, 3.869], [8.889, 7.005, 4.565], [6.701, 0.44, 4.763], [2.289, 6.231, 4.729], [1.521, 4.826, 2.094], [1.154, 9.463, 8.35], [9.376, 7.645, 10.317], [8.847, 9.364, 2.305], [8.759, 2.434, 9.661], [1.201, 2.096, 9.14], [8.651, 4.672, 1.691], [3.443, 8.125, 6.626], [6.125, 2.797, 7.386], [1.083, 9.252, 1.09]], "Zn": [[4.963, 5.379, 2.241], [7.334, 5.497, 9.232]]}}, "structure_relaxed_by_dft": {"cubic_cell_side_angstrom": 10.737, "positions_angstrom": {"Hf": [[3.652, 0.782, 0.324], [3.543, 9.793, 3.072], [10.329, 4.952, 7.457], [3.897, 2.75, 3.284], [2.977, 3.895, 7.0], [6.902, 8.318, 7.53], [8.846, 3.294, 4.778], [1.038, 1.897, 5.328], [0.294, 1.827, 1.849], [8.96, 0.198, 7.091]], "O": [[2.988, 2.515, 10.249], [3.38, 9.585, 0.918], [3.789, 8.068, 4.552], [8.916, 4.206, 8.699], [8.694, 5.2, 3.655], [6.068, 6.412, 7.711], [3.256, 5.025, 3.26], [6.998, 7.34, 5.543], [4.868, 3.879, 6.139], [1.831, 2.12, 7.188], [4.168, 2.381, 7.962], [10.29, 3.301, 6.172], [0.769, 6.048, 3.447], [4.992, 5.91, 0.365], [8.067, 0.942, 0.152], [7.586, 1.704, 8.137], [7.613, 3.388, 0.45], [8.312, 2.887, 2.793], [2.02, 2.852, 2.288], [5.019, 9.149, 7.188], [5.504, 1.056, 6.3], [10.509, 4.095, 1.55], [5.711, 8.489, 9.806], [5.666, 0.472, 0.98], [1.495, 7.879, 5.694], [10.142, 1.335, 8.389], [10.388, 10.588, 2.178], [10.714, 6.432, 9.121], [2.416, 4.921, 0.352], [10.573, 2.272, 10.649], [8.197, 7.266, 8.728], [2.278, 7.494, 0.227], [0.128, 9.18, 10.034], [2.796, 2.915, 4.978], [7.686, 0.143, 2.956], [7.666, 7.819, 3.042], [5.794, 5.821, 3.889], [7.382, 4.076, 6.097], [3.496, 5.135, 8.678], [8.201, 1.54, 5.497], [1.162, 4.099, 8.613], [5.382, 9.853, 4.04], [4.73, 8.017, 2.205], [10.58, 0.292, 5.635], [4.856, 3.434, 1.48], [1.743, 8.802, 2.946], [8.286, 6.044, 0.339], [3.805, 6.14, 6.133], [10.586, 2.429, 3.797], [1.476, 5.119, 6.278], [6.009, 3.928, 9.113], [1.627, 0.538, 0.96], [7.74, 9.901, 8.529], [9.522, 6.201, 6.178], [2.565, 10.005, 6.827], [2.407, 7.81, 8.359], [10.217, 7.927, 1.42], [2.126, 0.203, 4.337], [5.853, 2.047, 3.618], [7.604, 9.762, 6.006], [9.778, 8.69, 4.128], [3.74, 0.961, 2.446], [10.212, 9.304, 7.369], [4.93, 0.302, 9.428], [2.251, 0.257, 9.176], [8.035, 9.015, 0.476]], "Sn": [[6.732, 10.244, 10.216], [0.766, 9.484, 4.715], [5.92, 5.536, 5.934], [1.874, 6.063, 9.509], [4.326, 4.119, 10.269], [4.308, 7.823, 0.263], [4.078, 0.378, 7.629], [6.963, 1.789, 1.791], [5.818, 7.869, 3.861], [8.864, 6.978, 4.54], [6.691, 0.437, 4.755], [2.258, 6.219, 4.726], [1.525, 4.815, 2.094], [1.144, 9.456, 8.334], [9.35, 7.637, 10.288], [8.827, 9.34, 2.301], [8.742, 2.427, 9.648], [1.202, 2.094, 9.141], [8.632, 4.647, 1.676], [3.429, 8.109, 6.613], [6.128, 2.795, 7.354], [1.077, 9.249, 1.089]], "Zn": [[4.96, 5.388, 2.221], [7.306, 5.489, 9.226]]}}, "run_times": ["melt and quench on the learned potential PET-MAD-S 1.6 (with VASP's single points, to correct its pressure), 6 runs (99 to 103 atoms): 3,221 to 5,773 s each on 16 vCPUs (AMD EPYC, Intel Xeon).", "r²SCAN+rVV10 relaxation in VASP, 6 runs (99 to 103 atoms): 1,038 to 4,080 s each on 16 vCPUs (AMD EPYC, Intel Xeon).", "r²SCAN response to a field in VASP, 4 runs (99 to 100 atoms): 1,147 to 2,112 s each on 16 vCPUs (AMD EPYC, Intel Xeon).", "r²SCAN+rVV10 force constants in VASP, 4 runs (99 to 100 atoms): 1,193 to 1,674 s each on 16 vCPUs (Intel Xeon).", "r²SCAN+rVV10 elastic constants in VASP, 6 runs (99 to 103 atoms): 1,687 to 3,309 s each on 16 vCPUs (AMD EPYC, Intel Xeon).", "HSE06 levels in VASP, 4 runs (99 to 100 atoms): 228 to 489 s each on 16 vCPUs (AMD EPYC, Intel Xeon).", "r²SCAN optical spectrum in VASP, 4 runs (99 to 100 atoms): 1,241 to 1,689 s each on 16 vCPUs (AMD EPYC, Intel Xeon)."]}